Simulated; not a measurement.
{"formula": "Ca2GeS3", "space_group": "Immm", "property": "relaxed structure and formation energy", "method": {"name": "r²SCAN", "program": "dft", "known_error": "On compounds other than oxides and halides in our tests, it missed measured formation enthalpies by 0.06 eV per atom and volumes by 1.6% on average. Its competing phases and elements may have used one too. Put on one zero, their energies agreed within 0.13 meV per atom in nine of ten, but about one magnetic run in fifty ended in another state."}, "notes": ["A learned potential took the relaxation's first steps, and DFT finished it. No distortion of lower symmetry was looked for, except any that an order of spins or orbitals brings, so the crystal may be unstable against one.", "The hull is built from a list of measured and predicted phases of these elements, in the same method. Most of those were relaxed by a learned potential and then loosely by DFT, which in a few left the potential's cell as it was.", "A label such as S1 counts that element's sites, in the structure's order.", "The formation energy is relative to fcc Ca, diamond Ge and orthorhombic S₈.", "Our list of phases has no other structure of this formula, so none was compared.", "The gap in r²SCAN is typically 20 to 30% too narrow, by our tests."], "structure": {"cell": {"a": 3.977, "b": 5.61, "c": 11.949}, "sites": [["Ca", "4i", 0, 0, 0.3341], ["Ge", "2a", 0, 0, 0], ["S", "2d", 0.5, 0, 0.5], ["S", "4j", 0.5, 0, 0.1624]], "relaxed_in": "r²SCAN", "before_relaxation": {"source": "a calculated one from the Alexandria database", "space_group": "Immm", "cell": {"a": 3.994, "b": 5.624, "c": 12}, "sites": [["Ca", "4i", 0, 0, 0.3341], ["Ge", "2a", 0, 0, 0], ["S", "2d", 0.5, 0, 0.5], ["S", "4j", 0.5, 0, 0.1626]]}}, "values": {"formation_energy_eV_per_atom": -1.651, "energy_above_hull_meV_per_atom": 107, "cohesive_energy_eV_per_atom": 4.47, "band_gap_eV": 1.77, "gap_is_direct": false, "least_direct_gap_eV": 1.92, "density_g_per_cm3": 3.1, "volume_Å3_per_atom": 22.21, "magnetic_order": "none", "dimensions_of_bonding": 3, "is_polar": false, "nearest_neighbours_Å": {"Ge–S": 2.78, "Ca–S": 2.81}, "neighbours": {"Ca": "6 S (4 at 2.81 and 2 at 2.86 Å) [CaS₆ octahedron]", "Ge": "6 S (4 at 2.78 and 2 at 2.80 Å) [GeS₆ octahedron]", "S1": "2 Ge at 2.80 Å and 4 Ca at 2.81 Å", "S2": "2 Ge at 2.78 Å and 4 Ca (2 at 2.81 and 2 at 2.86 Å)"}, "shortest_distances_of_other_pairs_Å": {"Ca–Ca": 3.96, "Ca–Ge": 3.97, "Ge–Ge": 3.98}, "lowest_mixture_of_other_formulas": [{"formula": "Ca2GeS4", "space_group": "Pnma", "share_of_atoms": 0.583, "formation_energy_eV_per_atom": -1.609, "structure_is_from": "the Materials Project"}, {"formula": "CaS", "space_group": "Fm-3m", "share_of_atoms": 0.333, "formation_energy_eV_per_atom": -2.461, "structure_is_from": "the Materials Project"}, {"formula": "Ge", "share_of_atoms": 0.083}], "energy_above_that_mixture_meV_per_atom": 107}, "notes_on_the_results": {"notes": ["Through its 6 S, Ca shares edges with 7 Ca and 5 Ge, and corners with 4 Ca (Ca–S–Ca 178 to 180°) and 2 Ge. Through its 6 S, Ge shares edges with 10 Ca and 2 Ge, and corners with 4 Ca and 2 Ge (Ge–S–Ge 180°).", "No moments survive from a start with parallel spins.", "The band gap is indirect, from a point near k = (0.14, 0.5, 0.47) to the zone-boundary point k = (0.5, 0.5, 0). The least direct gap lies at the zone-boundary point k = (0.5, 0.5, 0). Here k is in the reciprocal axes of the conventional cell."]}, "run_times": {"relaxation_and_ground_state": ["The learned potential PET-MAD, first guess at the structure, which DFT may not use (6 atoms): 15 s on 4 vCPUs (AMD EPYC).", "r²SCAN single point (6 atoms, 64 k-points, spin-polarised): 12 s on 4 vCPUs (AMD EPYC).", "r²SCAN relaxation, 2 runs (6 atoms): 9 s (64 k-points, 6 steps) and 22 s (320 k-points, 5 steps) on 4 vCPUs (AMD EPYC).", "r²SCAN single point with band energies, 3 runs (6 atoms, 64 k-points): from 8 s (bands at 17 k-points) to 11 s (bands at 41 k-points) on 4 vCPUs (AMD EPYC), summing to 30 s.", "Together these used 5.9 vCPU-minutes."]}}